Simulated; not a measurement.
{"formula": "AgAuZn", "space_group": "P-6m2", "property": "Bader charges", "method": {"name": "r²SCAN, with Bader's analysis of the density", "program": "our DFT code", "known_error": "In our tests on over 100 crystals, our DFT code's and VASP's mean charges of an element differed by 0.01 e in the median, and by about 0.3 e at most, in perchlorates, where our DFT code's match a calculation with all the electrons."}, "notes": ["A Bader charge is not an oxidation state: in a salt it's usually smaller, and in an alloy it also counts how the atoms share the space.", "Our own script averages the atoms' charges, and gives any maximum of the density on a bond between two like atoms of a non-metal or metalloid to those atoms.", "Electrons between the atoms, as in an electride, count as an atom's unless the density has a maximum there.", "The values leave out spin–orbit coupling."], "caution": "The crystal's structure or ground state is in some doubt; see the notes after the results.", "values": {"mean_charges_e": {"Ag": 0.08, "Au": -0.51, "Zn": 0.43}, "mean_basin_volumes_Å3": {"Ag": 16.6, "Au": 19.8, "Zn": 13.1}}, "structure": {"cell": {"a": 4.453, "c": 2.888}, "sites": [["Ag", "1a", 0, 0, 0], ["Au", "1d", "1/3", "2/3", 0.5], ["Zn", "1f", "2/3", "1/3", 0.5]], "relaxed_in": "r²SCAN", "starting_structure": "a calculated one from the Alexandria database"}, "ground_state": {"method": "r²SCAN", "program": "our DFT code", "energy_above_hull_meV_per_atom": 48, "magnetic_order": "none"}, "notes_on_the_results": {"notes": ["The remaining notes are on the crystal's structure and ground state.", "The crystal's relaxation began in space group P3m1 with 3 atoms in the primitive cell, and ended within 0.03 Å of the higher symmetry of space group P-6m2.", "The crystal lies 48 meV per atom above another structure of this formula, one built by analogy with a form of CeAuZn, in space group P6_3/mmc."]}, "run_times": {"this_property": ["Our DFT code, r²SCAN single point with Bader charges (3 atoms, 4,608 k-points): 35 s on 4 vCPUs (Intel Xeon)."]}}